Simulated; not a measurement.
{"material": "amorphous Sb₃₃As₁₇Se₅₀", "nominal_atomic_percent": {"As": 17.0, "Sb": 33.0, "Se": 50.0}, "how_its_cells_were_made": "A learned potential (a NEP) cooled 6 melts of about 100 atoms (starting temperature 1200 K) at 0.7 K/ps, under 0.3 GPa, and another, PET-MAD, annealed them. VASP, in r²SCAN+rVV10 without spin, then relaxed each glass's atoms and volume at 0 K. The melts were cooled under a load, which was chosen to bring six trial glasses near their measured densities. So fast a quench leaves more disorder than a real glass has, and the composition may really crystallise or unmix.", "cells": 6, "density": {"method": "The volume that VASP's r²SCAN+rVV10 gave after the learned potential's quench.", "known_error": "It was about 4% under the measured density in 32 chalcogenide glasses and films.", "g_per_cm3": 5.18}, "thermal_conductivity": {"method": "Calculated by the harmonic theory of Allen and Feldman, in r²SCAN+rVV10 without spin, by our plane-wave PAW DFT code. That relaxed each cell's atoms again at its volume, to 0.003 eV/Å, and found its force constants by perturbation theory, at 300 eV and Γ. They were interpolated to 4×4×4 wavevectors, with the long-ranged forces of the Born charges. A mode's diffusivity sums its couplings to the others by the heat flux, and we gave that sum's delta function a Gaussian's standard deviation of 0.33 to 0.35 meV, which is four spacings of the lower half of the modes. The modes have Bose–Einstein statistics, and the structure is frozen at every temperature. Anharmonicity, the long free paths of sound waves, any electrons' heat and a film's interfaces are left out.", "known_error": "It usually reads low, and it failed its check on changes. For about 35 chalcogenide glasses and films at room temperature, it gave a median of about 0.75 of the measured value, and 0.6 to 1.15 for eight in ten. Most bulk selenides read about 0.7, as did Ge₂Sb₂Te₅, the best-measured film, while one laboratory's films and two Te-rich glasses mostly read high. It followed the changes among bulk Ge–Ga–Se glasses, but among like tellurides it did worse than assuming none. Other temperatures are unchecked, and many such glasses soften or crystallise below 600 K.", "numerical_tests": "In tests on about ten chalcogenide cells, another k-point moved the value at 300 K by up to 4%, and the recommended 500 eV by about 1% at most. Leaving out the Born charges' forces lowered it by 2 to 6%. VASP's force constants, with our own sum, gave 7% more in one cell. Twice the atoms moved GeSe₂'s by −1 ± 3%.", "cautions": ["Some of these results are doubtful; see the notes after them."], "at_300_k_w_per_m_k": 0.169, "its_standard_error_over_the_cells": 0.004, "by_cell_at_300_k_w_per_m_k": {"1": 0.159, "2": 0.185, "3": 0.17, "4": 0.158, "5": 0.166, "6": 0.174}, "thermal_diffusivity_at_300_k_mm2_per_s": 0.125, "by_temperature_w_per_m_k": {"100 K": 0.152, "150 K": 0.162, "200 K": 0.166, "250 K": 0.168, "300 K": 0.169, "400 K": 0.17, "500 K": 0.17, "600 K": 0.171}, "notes_on_the_results": {"cautions": ["In cells 2 and 4, some interpolated modes away from Γ are imaginary, and are left out."]}}, "minimum_thermal_conductivity": {"method": "Cahill and Pohl's formula, for comparison, with the speeds of sound from Voigt's averages of VASP's r²SCAN+rVV10 elastic constants. For those a learned potential proposed how the ions follow a strain.", "known_error": "It reads high. For about 35 chalcogenides, the value at 300 K was a median 1.3 times the measured one, and 1.1 to 2.1 for eight in ten. Such cells' Young's moduli average about 14% under the measured ones, so the speeds are probably a little low.", "longitudinal_and_transverse_speeds_km_per_s": [2.32, 1.25], "at_300_k_w_per_m_k": 0.28, "at_high_temperature_w_per_m_k": 0.28}, "thermodynamics": {"method": "Our harmonic sums over the same r²SCAN+rVV10 modes of our DFT code, at constant volume.", "known_error": "They weren't checked against measurements. They leave out anharmonicity, expansion, the glass transition and the configurational entropy.", "heat_capacity_j_per_g_k": {"100 K": 0.203, "150 K": 0.235, "200 K": 0.249, "250 K": 0.256, "300 K": 0.26, "400 K": 0.264, "500 K": 0.266, "600 K": 0.267}, "vibrational_entropy_at_300_k_j_per_k_and_mole_of_atoms": 44.2, "zero_point_energy_mev_per_atom": 22.8}, "vibrations": {"method": "Our sums over the same harmonic r²SCAN+rVV10 modes and Allen–Feldman diffusivities of our DFT code, with the cells pooled. A participation ratio is 1 where all atoms share a mode's energy equally.", "known_error": "They weren't checked against measurements. In four cells of various glasses, VASP's wavenumbers agreed within about 5 cm⁻¹ (root mean square). So small a cell describes the lowest band poorly, and overstates a localised mode's participation ratio.", "columns": ["per cent of the modes", "their mean diffusivity in mm²/s", "per cent of the conductivity at 300 K", "their mean participation ratio at Γ", "per cent of the infrared intensity at Γ, by the Born charges of every cell"], "by_wavenumber_per_cm": {"0 to 20": [2.6, 0.524, 11.5, 0.39, 0.6], "20 to 40": [9.5, 0.29, 22.8, 0.49, 2.8], "40 to 60": [12.4, 0.209, 21.4, 0.49, 4.6], "60 to 80": [12.4, 0.146, 14.8, 0.45, 5.9], "80 to 100": [11.4, 0.112, 10.4, 0.4, 9.2], "100 to 120": [7.1, 0.079, 4.6, 0.28, 9.5], "120 to 140": [4.4, 0.048, 1.7, 0.16, 7.3], "140 to 160": [3.6, 0.039, 1.1, 0.11, 9.4], "160 to 180": [6.6, 0.059, 3.0, 0.18, 18.4], "180 to 200": [9.5, 0.062, 4.6, 0.24, 17.0], "200 to 220": [9.8, 0.042, 3.1, 0.21, 8.5], "220 to 240": [6.1, 0.017, 0.8, 0.1, 4.0], "240 to 260": [3.5, 0.005, 0.1, 0.05, 1.9], "260 to 280": [0.8, 0.002, 0.0, 0.04, 0.5], "280 to 300": [0.2, 0.0, 0.0, 0.03, 0.2]}}, "dielectric_response": {"method": "Perturbation theory in r²SCAN+rVV10 by our DFT code, on one shifted k-point, with the ions' part from the harmonic modes at Γ. One soft mode can dominate that part in a cell, so these are medians over every cell.", "known_error": "These weren't checked against measurements, and defect levels in a quenched cell's gap can inflate them. In 99 chalcogenide cells the electronic constant was a median 6% above that of a method in VASP, and the static one 9%. In every cell, the program warned that the k-points may be too few for this response.", "electronic_dielectric_constant": 12.0, "static_dielectric_constant": 27.4, "mean_born_charges_e": {"As": 0.44, "Sb": 2.95, "Se": -2.1}}, "run_times": ["r²SCAN+rVV10 relaxation, perturbation theory with a field and Allen–Feldman sums in our DFT code, 6 runs (100 atoms): 1,022 to 1,128 s each on 16 vCPUs (AMD EPYC)."]}